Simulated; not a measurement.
{"formula": "BiMgMnO6", "space_group": "P-1", "property": "orbital make-up of the electronic states", "method": {"name": "r²SCAN, with Löwdin's projections of the states", "program": "our DFT code", "known_error": "In our tests on 61 crystals, our DFT code and VASP agreed within 0.05 eV on a centre and 1 point on a share nine times in ten, but another choice of orbitals often changes a share by 10 to 60% of itself, and typically moves a centre by 0.1 eV, or by 0.3 for an early metal's d and 0.7 for a metal's p."}, "notes": ["Our DFT code projects the states on free atoms' orbitals, made orthogonal by Löwdin's method, and our own script averages over energy, so counts and shares are approximate.", "A shell's centre is the mean energy of the middle 80% of its filled states, over all its element's atoms, and its marks are the means around their 10% and 90% points. Its count includes its share of the bonds, so a formally empty shell has one too.", "What a shell has below the lowest energy that is counted, as in the 2s bands of N, O and F, is left out, so its count can be short.", "Energies are from the valence-band top, and states are counted down to −12 eV, or −17 for Bi 6s. A shell may have gaps between its marks, so its centre is a mean and needn't be a level. Weight in a distant band can pull a mark far out, and the centre too.", "The shares of the highest filled and the lowest empty state are means over any states that are degenerate with them. Those within 0.3 eV can differ, since a flatter band nearby can outweigh that state.", "The rest of the states lies in shells that aren't named, such as most elements' outer s, or in no orbital, as between the atoms. Most metals' empty p shells aren't projected on, so their neighbours' counts and shares take in part of that weight.", "These states are calculated without spin–orbit coupling, which would split Bi 6p.", "The remaining notes are on the crystal's structure and ground state.", "r²SCAN can choose the wrong magnetic order, or give one to a crystal that really has none."], "caution": "The crystal's structure or ground state is in some doubt; see the notes after the results.", "structure": {"cell": {"a": 5.194, "b": 9.063, "c": 9.821, "alpha": 65.13, "beta": 75.72, "gamma": 89.09}, "sites": [["Bi", "2i", 0.1127, 0.4565, 0.7543], ["Bi", "2i", 0.3759, 0.0381, 0.2532], ["Mg", "1a", 0, 0, 0], ["Mg", "1e", 0.5, 0.5, 0], ["Mg", "2i", 0.251, 0.2502, 0.5015], ["Mn", "2i", 0.1382, 0.789, 0.7493], ["Mn", "2i", 0.3726, 0.7112, 0.2508], ["O", "2i", 0.0139, 0.6978, 0.6369], ["O", "2i", 0.0151, 0.6535, 0.37], ["O", "2i", 0.0363, 0.9998, 0.6207], ["O", "2i", 0.2143, 0.8918, 0.8646], ["O", "2i", 0.2275, 0.5831, 0.8687], ["O", "2i", 0.23, 0.2674, 0.1237], ["O", "2i", 0.267, 0.235, 0.8789], ["O", "2i", 0.2785, 0.9163, 0.1303], ["O", "2i", 0.2907, 0.6129, 0.1307], ["O", "2i", 0.4685, 0.8004, 0.3724], ["O", "2i", 0.4735, 0.5026, 0.3807], ["O", "2i", 0.4894, 0.8458, 0.6296]], "relaxed_in": "r²SCAN", "starting_structure": "a calculated one from the Alexandria database"}, "values": {"filled_shells": {"Bi 6s": {"electrons_per_atom": 1.0, "centre_eV": -9.11, "lower_mark_eV": -9.2, "upper_mark_eV": -6.3}, "Bi 6p": {"electrons_per_atom": 1.0, "centre_eV": -4.41, "lower_mark_eV": -5.6, "upper_mark_eV": -2.1}, "Mn 3d": {"electrons_per_atom": 4.8, "centre_eV": -3.23, "lower_mark_eV": -5.3, "upper_mark_eV": -0.7}, "O 2p": {"electrons_per_atom": 4.9, "centre_eV": -2.7, "lower_mark_eV": -5.1, "upper_mark_eV": -0.7}}, "shares_within_0.3_eV_of_the_valence_band_top_percent": {"O 2p": 84, "Mn 3d": 14, "the rest": 1}, "shares_within_0.3_eV_of_the_conduction_band_bottom_percent": {"O 2p": 93, "Mn 3d": 4, "Bi 6p": 1, "the rest": 2}, "shares_of_the_highest_filled_state_percent": {"O 2p": 81, "Mn 3d": 18, "the rest": 1}, "shares_of_the_lowest_empty_state_percent": {"O 2p": 89, "Mn 3d": 3, "Bi 6p": 2, "Bi 6s": 1, "the rest": 5}, "other_spins_edge_below_the_valence_band_top_eV": 0.15, "other_spins_edge_above_the_conduction_band_bottom_eV": 1.45, "top_and_bottom_have_opposite_spins": false}, "ground_state": {"method": "r²SCAN", "program": "our DFT code", "energy_above_hull_meV_per_atom": 193, "magnetic_order": "ferrimagnetic"}, "notes_on_the_results": {"notes": ["The remaining notes are on the crystal's structure and ground state.", "The crystal's relaxation began in space group P-31c with 18 atoms in the primitive cell, and didn't keep that symmetry.", "Against the structure on which the magnetic orders were first compared, the lowest one's relaxation strains the crystal by up to 3.4% and shifts atoms by up to 0.14 Å.", "The ground state's band edges weren't searched for again with spin–orbit coupling, so its gap with that may be too wide.", "Without a U, the gap in r²SCAN of a compound with moments on an open d shell can be several times too narrow."]}, "run_times": {"this_property": ["Our DFT code, r²SCAN single point with density of states (36 atoms, 96 k-points, 539-point k-mesh for the density of states, spin-polarised): 4.9 min on 16 vCPUs (AMD EPYC)."]}}